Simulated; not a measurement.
{"formula": "CdMnAl4Se8", "space_group": "P-4", "property": "orbital make-up of the electronic states", "method": {"name": "r²SCAN+rVV10, with Löwdin's projections of the states", "program": "our DFT code", "known_error": "In our tests on 61 crystals, our DFT code and VASP agreed within 0.05 eV on a centre and 1 point on a share nine times in ten, but another choice of orbitals often changes a share by 10 to 60% of itself, and typically moves a centre by 0.1 eV, or by 0.3 for an early metal's d and 0.7 for a metal's p."}, "notes": ["Our DFT code projects the states on free atoms' orbitals, made orthogonal by Löwdin's method, and our own script averages over energy, so counts and shares are approximate.", "A shell's centre is the mean energy of the middle 80% of its filled states, over all its element's atoms, and its marks are the means around their 10% and 90% points. Its count includes its share of the bonds, so a formally empty shell has one too.", "In our tests against measurement (in arXiv:1505.05245 and arXiv:2007.11150), r²SCAN put the d states of Zn and Cd 1.6 to 3.2 eV too high.", "Energies are from the valence-band top, and states are counted down to −12 eV, or −17 for Cd 4d, Al 3p and Se 4p. A shell may have gaps between its marks, so its centre is a mean and needn't be a level. Weight in a distant band can pull a mark far out, and the centre too.", "The shares of the highest filled and the lowest empty state are means over any states that are degenerate with them. Those within 0.3 eV can differ, since a flatter band nearby can outweigh that state.", "The rest of the states lies in shells that aren't named, such as most elements' outer s, or in no orbital, as between the atoms. At the lowest empty state it is so large that the named shells are a poor description. Most metals' empty p shells aren't projected on, so their neighbours' counts and shares take in part of that weight.", "These states are calculated without spin–orbit coupling, which would split Se 4p.", "The remaining notes are on the crystal's structure and ground state.", "Without a U, the gap in r²SCAN+rVV10 of a compound with moments on an open d shell can be several times too narrow.", "r²SCAN+rVV10 can choose the wrong magnetic order, or give one to a crystal that really has none."], "structure": {"cell": {"a": 5.725, "c": 10.726}, "sites": [["Cd", "1a", 0, 0, 0], ["Mn", "1d", 0.5, 0.5, 0.5], ["Al", "1b", 0, 0, 0.5], ["Al", "1c", 0.5, 0.5, 0], ["Al", "2g", 0, 0.5, 0.2517], ["Se", "4h", 0.2357, 0.2411, 0.6323], ["Se", "4h", 0.2632, 0.7269, 0.861]], "relaxed_in": "r²SCAN+rVV10", "starting_structure": "a calculated one, made by putting other elements into a structure from the Materials Project or the Crystallography Open Database and relaxing it with the learned potential PET-OMat"}, "values": {"filled_shells": {"Cd 4d": {"electrons_per_atom": 10.0, "centre_eV": -7.87, "lower_mark_eV": -7.9, "upper_mark_eV": -7.7}, "Mn 3d": {"electrons_per_atom": 5.3, "centre_eV": -2.46, "lower_mark_eV": -3.5, "upper_mark_eV": -0.7}, "Al 3p": {"electrons_per_atom": 1.7, "centre_eV": null, "lower_mark_eV": null, "upper_mark_eV": -1.5}, "Se 4p": {"electrons_per_atom": 4.7, "centre_eV": -2.21, "lower_mark_eV": -4.7, "upper_mark_eV": -0.5}}, "shares_within_0.3_eV_of_the_valence_band_top_percent": {"Se 4p": 81, "Mn 3d": 13, "Al 3p": 2, "the rest": 4}, "shares_within_0.3_eV_of_the_conduction_band_bottom_percent": {"Mn 3d": 67, "Al 3p": 6, "Se 4p": 6, "the rest": 21}, "shares_of_the_highest_filled_state_percent": {"Se 4p": 82, "Mn 3d": 13, "Al 3p": 1, "the rest": 4}, "shares_of_the_lowest_empty_state_percent": {"Mn 3d": 28, "Se 4p": 10, "the rest": 61}}, "ground_state": {"method": "r²SCAN+rVV10", "program": "our DFT code", "energy_above_hull_meV_per_atom": 0, "magnetic_order": "antiferromagnetic"}, "notes_on_the_results": {"notes": ["Part of Al 3p lies far down, among the s bands, which pull its lower mark down to −12.6 eV, and can pull its centre too, which comes out at −5.66 eV, so neither is given as a value."]}, "run_times": {"this_property": ["Our DFT code, r²SCAN+rVV10 single point with density of states (28 atoms, 45 k-points, 300-point k-mesh for the density of states, spin-polarised): 8.7 min on 16 vCPUs (Intel Xeon)."]}}